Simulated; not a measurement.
{"formula": "Pt5Al3", "space_group": "Pbam", "property": "Seebeck coefficient against doping and temperature", "of": {"carriers": "electrons"}, "method": {"name": "Boltzmann equation at a constant relaxation time, on HSE06's bands with spin–orbit coupling, as our own script fitted them to its levels and r²SCAN's", "program": "The DFT code and BoltzTraP2 26.3.1", "known_error": "In our tests on five undoped semimetals at 300 K, it had the wrong sign in two, and missed the measured coefficients by 8 to 79 μV/K, while it gave another, Fe₂VAl, a false gap of about 1 eV. In later tests with the DFT code on ScAs and WSi₂, whose bands overlap by over 1 eV, it had the right signs, and missed their small coefficients by up to 7 μV/K. Our only test on a doped crystal whose bands overlap by over 0.1 eV in r²SCAN was Cu₃SbSe₄, which is really a semiconductor, and there it missed measured coefficients by up to 370 μV/K."}, "notes": ["Each mass is that of one parabolic band with as many electrons and the same conductivity or Seebeck coefficient. Those are of the electrons alone, and count the undoped crystal's own among them.", "The values without an axis are for grains of all orientations side by side.", "While one sign of carrier conducts, the coefficient depends on how the relaxation time changes with energy, and not on its length. The second set of values has scattering in proportion to the density of states, which in doped crystals missed measurements by more, nearly always falling short, and sometimes had the wrong sign. Among undoped semimetals it had the measured sign in CoSi, NbP, NbAs, TaAs and ScAs, but on r²SCAN's bands not in Fe₂VAl.", "Doping only moves the Fermi level in the static crystal's bands, which is crude at 10²¹ per cm³. Phonon drag and polarons are left out, and whether the crystal can be so doped or so heated isn't calculated."], "caution": "Some of these results are doubtful; see the notes after them.", "structure": {"cell": {"a": 5.423, "b": 10.797, "c": 3.97}, "sites": [["Pt", "2a", 0, 0, 0], ["Pt", "4g", 0.0692, 0.2686, 0], ["Pt", "4h", 0.2076, 0.6073, 0.5], ["Al", "2c", 0, 0.5, 0], ["Al", "4h", 0.1834, 0.8606, 0.5]], "relaxed_in": "r²SCAN", "starting_structure": "a calculated one from the Materials Project"}, "values": {"seebeck_coefficient_microvolt_per_K": null}, "ground_state": {"method": "r²SCAN", "program": "dft", "energy_above_hull_meV_per_atom": 0, "magnetic_order": "none"}, "notes_on_the_results": {"notes": ["The interpolation misses further points by about 18 meV, which is more than our check allows. So the figures are only a guide, and aren't counted as this crystal's values.", "The bands are r²SCAN's, corrected by a fit to HSE06's own levels at 50 k-points. Near the edges the fit misses a point that is left out of it by about 12 meV, on average.", "The bands have an overlap of 3.02 eV, against an overlap of 2.56 eV in r²SCAN with spin–orbit coupling. A narrow gap or an overlap can change much with the method, and these results with it. HSE06 was made self-consistent on a thin k-mesh, which can widen a narrow gap by about 0.05 eV.", "Within 0.3 eV of their bottom, the conduction bands have minima at the zone-boundary point k = (0, 0, 0.5) (one valley). Here k is in the reciprocal axes of the conventional cell. Valleys with a barrier of under 15 meV between them count as one.", "BoltzTraP2 interpolated the bands from 759 k-points that symmetry leaves distinct, and misses further points in and around the overlap by about 18 meV.", "If the real crystal has a gap, even HSE06 may leave it too narrow or closed, since the structure was relaxed without one, which can move the bonds that set it.", "The undoped crystal's own electrons and holes change the coefficient by 10 μV/K or more up to 10²⁰ per cm³ at 300 K, up to 10²¹ at 600 K and up to 10²¹ at 900 K, and the second set's often at heavier doping and lower temperature too. Those values hang on the overlap, and on giving electrons and holes the same relaxation time.", "The undoped values hang on the overlap, and the coefficient above all on the assumption that electrons and holes have the same relaxation time. At 300, 600 and 900 K the two sets disagree even in its sign, so the bands alone don't settle it.", "The highest power factor is sought among the dopings of 10¹⁷ to 10²¹ per cm³ that give the coefficient the carriers' own sign, and leave the Fermi level within 0.5 eV of the overlap. At 300, 600 and 900 K it is still rising at one of those limits. At 300, 600 and 900 K its coefficient is under 100 μV/K in size, so the carriers' own conduction of heat would leave a poor thermoelectric."]}, "run_times": {"this_property": ["r²SCAN+SOC single point with band energies, 17 runs (16 atoms, 216 k-points): from 30 s (bands at 8 k-points) to 53 s (bands at 63 k-points) on 16 vCPUs (AMD EPYC), summing to 13 min.", "Gaussian-process model of a hybrid's correction to the bands, 4 runs: 1 to 2 s each on 4 vCPUs, summing to 5 s.", "HSE06+SOC single point with band energies, 6 runs (16 atoms, 18 k-points, light settings): from 3.2 min (bands at 6 k-points) to 8.8 min (bands at 9 k-points) on 32 vCPUs, summing to 31 min.", "BoltzTraP2, band interpolation and Boltzmann transport (16 atoms, 24 bands, 759 irreducible k-points): 29 s on 4 vCPUs (AMD EPYC).", "BoltzTraP2, band interpolation and search for valleys (16 atoms, 24 bands, 759 irreducible k-points): 18 s on 4 vCPUs (AMD EPYC).", "Together these used 20 vCPU-hours."]}}